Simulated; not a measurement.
{"formula": "CrSn3(PO4)6", "space_group": "R3", "property": "electric field gradients and quadrupole couplings", "method": {"name": "r²SCAN", "program": "dft", "known_error": "In our tests on 74 crystals, 83 quadrupole couplings of various elements lay typically 10% from the measured ones, and within 25% four times in five, though small ones can be far off."}, "notes": ["The gradients are for atoms at rest. Vzz is the tensor's principal value of largest size. A coupling is the size of eQVzz/h, for the isotope's tabulated quadrupole moment Q (Stone, IAEA, INDC(NDS)-0833, 2021). A site's number counts its element's sites in the structure's order.", "Spin–orbit coupling is left out, which can move the gradients at and beside Sn. In our tests it moved some heavy elements' by next to nothing, and Bi's in Bi₂Se₃ by over half."], "structure": {"cell": {"a": 8.418, "c": 22.153}, "sites": [["Cr", "3a", 0, 0, -0.0013], ["Sn", "3a", 0, 0, 0.211], ["Sn", "3a", 0, 0, 0.5], ["Sn", "3a", 0, 0, 0.7169], ["P", "9b", 0.0029, 0.2835, 0.106], ["P", "9b", 0.0131, 0.7214, 0.6067], ["O", "9b", 0.0098, 0.8088, 0.6657], ["O", "9b", 0.0003, 0.179, 0.047], ["O", "9b", 0.0088, 0.8326, 0.9506], ["O", "9b", 0.0602, 0.84, 0.2629], ["O", "9b", 0.0841, 0.8565, 0.5542], ["O", "9b", 0.1526, 0.453, 0.4323], ["O", "9b", 0.1865, 0.446, 0.8244], ["O", "9b", 0.2012, 0.4357, 0.1155]], "relaxed_in": "r²SCAN", "starting_structure": "a calculated one from the Alexandria database"}, "values": {"sites": {"Cr": {"Vzz_1e21_V_per_m2": -0.22, "asymmetry": 0.0, "isotope": "53Cr", "quadrupole_coupling_size_MHz": 0.812, "highest_NQR_line_MHz": 0.406}, "Sn1": {"Vzz_1e21_V_per_m2": 0.53, "asymmetry": 0.0}, "Sn2": {"Vzz_1e21_V_per_m2": 0.58, "asymmetry": 0.0}, "Sn3": {"Vzz_1e21_V_per_m2": 2.39, "asymmetry": 0.0}, "P1": {"Vzz_1e21_V_per_m2": 2.84, "asymmetry": 0.19}, "P2": {"Vzz_1e21_V_per_m2": 2.9, "asymmetry": 0.21}, "O1": {"Vzz_1e21_V_per_m2": 11.2, "asymmetry": 0.27, "Vzz_axis": "towards a neighbouring P", "isotope": "17O", "quadrupole_coupling_size_MHz": 6.91, "highest_NQR_line_MHz": 2.04}, "O2": {"Vzz_1e21_V_per_m2": 10.6, "asymmetry": 0.26, "Vzz_axis": "towards a neighbouring P", "isotope": "17O", "quadrupole_coupling_size_MHz": 6.57, "highest_NQR_line_MHz": 1.95}, "O3": {"Vzz_1e21_V_per_m2": 9.8, "asymmetry": 0.17, "Vzz_axis": "at 16° to its shortest bond (to P)", "isotope": "17O", "quadrupole_coupling_size_MHz": 6.07, "highest_NQR_line_MHz": 1.81}, "O4": {"Vzz_1e21_V_per_m2": 11.8, "asymmetry": 0.17, "Vzz_axis": "towards a neighbouring P", "isotope": "17O", "quadrupole_coupling_size_MHz": 7.3, "highest_NQR_line_MHz": 2.18}, "O5": {"Vzz_1e21_V_per_m2": 11.3, "asymmetry": 0.43, "Vzz_axis": "at 16° to its shortest bond (to P)", "isotope": "17O", "quadrupole_coupling_size_MHz": 7.02, "highest_NQR_line_MHz": 2.04}, "O6": {"Vzz_1e21_V_per_m2": 11.3, "asymmetry": 0.48, "Vzz_axis": "at 13° to its shortest bond (to P)", "isotope": "17O", "quadrupole_coupling_size_MHz": 7.0, "highest_NQR_line_MHz": 2.02}, "O7": {"Vzz_1e21_V_per_m2": 10.7, "asymmetry": 0.15, "Vzz_axis": "at 12° to its shortest bond (to P)", "isotope": "17O", "quadrupole_coupling_size_MHz": 6.64, "highest_NQR_line_MHz": 1.98}, "O8": {"Vzz_1e21_V_per_m2": 11.7, "asymmetry": 0.42, "Vzz_axis": "at 20° to its shortest bond (to P)", "isotope": "17O", "quadrupole_coupling_size_MHz": 7.24, "highest_NQR_line_MHz": 2.1}}}, "ground_state": {"method": "r²SCAN", "program": "dft", "energy_above_hull_meV_per_atom": 68, "magnetic_order": "none"}, "notes_on_the_results": {"notes": ["By Löwdin's projections, O4's p orbital along the axis of Vzz holds 1.52 electrons, and the two across it 1.80 each on average; O5's p orbital along the axis of Vzz holds 1.51 electrons, and the two across it 1.80 each on average; O8's p orbital along the axis of Vzz holds 1.51 electrons, and the two across it 1.80 each on average. These counts move charge from anions to cations, so they compare only between sites with like neighbours, and to about 0.03 electron. In our tests such counts followed large changes of a gradient, but not always those of about 10%.", "The remaining notes are on the crystal's structure and ground state.", "At its size, the gap in r²SCAN is typically 20 to 40% too narrow, by our tests, and can be under half the real one."]}, "run_times": {"this_property": ["r²SCAN single point with electric field gradients (34 atoms, 98 k-points): 22 s on 16 vCPUs (Intel Xeon).", "r²SCAN single point (34 atoms, 98 k-points): 23 s on 16 vCPUs (AMD EPYC).", "Together these used 12 vCPU-minutes."]}}